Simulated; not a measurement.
{"formula": "Ti4NiPd", "space_group": "P4/mmm", "property": "relaxed structure and formation energy", "method": {"name": "r²SCAN", "program": "dft", "known_error": "On alloys and other crystals with few anions or none in our tests, it missed measured formation enthalpies by 0.05 eV per atom and volumes by 1.5% on average. Its competing phases and elements may have used one too. Put on one zero, their energies agreed within 0.13 meV per atom in nine of ten, but about one magnetic run in fifty ended in another state."}, "notes": ["A learned potential took the relaxation's first steps, and DFT finished it. No distortion of lower symmetry was looked for, except any that an order of spins or orbitals brings, so the crystal may be unstable against one.", "The hull is built from a list of measured and predicted phases of these elements, in the same method. Most of those were relaxed by a learned potential and then loosely by DFT, which in a few left the potential's cell as it was.", "In our tests the cohesive energies of 22 transition metals missed by 0.4 eV per atom on average, and a compound carries its elements' errors in proportion.", "The states at the Fermi level are averaged over about 0.1 eV.", "A label such as Ti1 counts that element's sites, in the structure's order.", "The formation energy is relative to ω-Ti (lower in r²SCAN than its usual form), ferromagnetic fcc Ni and fcc Pd (ferromagnetic in r²SCAN, unlike the real metal; the moments lower that metal by about 10 meV per Pd atom).", "Our list of phases has no other structure of this formula, so none was compared."], "values": {"formation_energy_eV_per_atom": -0.364, "energy_above_hull_meV_per_atom": 2, "cohesive_energy_eV_per_atom": 4.95, "band_gap_eV": 0.0, "states_at_fermi_level_per_eV_per_atom": 0.62, "unenhanced_sommerfeld_coefficient_mJ_per_K2_per_mol_of_atoms": 1.47, "density_g_per_cm3": 6.5, "volume_Å3_per_atom": 15.19, "magnetic_order": "none", "dimensions_of_bonding": 3, "is_polar": false, "nearest_neighbours_Å": {"Ti–Ni": 2.61, "Ti–Pd": 2.73}, "neighbours": {"Ti1": "4 Pd at 2.73 Å, 9 Ti (4 at 2.78, 4 at 3.04 and 1 at 3.37 Å) and 1 Ni at 3.25 Å", "Ti2": "4 Ni at 2.61 Å and 9 Ti (4 at 2.78, 1 at 2.98 and 4 at 3.04 Å)", "Ni": "8 Ti at 2.61 Å and 4 Ni at 3.04 Å", "Pd": "8 Ti at 2.73 Å and 4 Pd at 3.04 Å"}, "lowest_mixture_of_other_formulas": [{"formula": "Ti2Pd", "space_group": "I4/mmm", "share_of_atoms": 0.5, "formation_energy_eV_per_atom": -0.453, "structure_is_from": "the Materials Project"}, {"formula": "Ti2Ni", "space_group": "Fd-3m", "share_of_atoms": 0.5, "formation_energy_eV_per_atom": -0.28, "structure_is_from": "the Materials Project"}], "energy_above_that_mixture_meV_per_atom": 2}, "structure": {"cell": {"a": 3.038, "c": 9.875}, "sites": [["Ti", "2g", 0, 0, 0.3293], ["Ti", "2h", 0.5, 0.5, 0.151], ["Ni", "1a", 0, 0, 0], ["Pd", "1d", 0.5, 0.5, 0.5]], "relaxed_in": "r²SCAN", "before_relaxation": {"source": "a calculated one from the Open Quantum Materials Database", "space_group": "P4/mmm", "cell": {"a": 3.056, "c": 9.827}, "sites": [["Ti", "2g", 0, 0, 0.3292], ["Ti", "2h", 0.5, 0.5, 0.153], ["Ni", "1a", 0, 0, 0], ["Pd", "1d", 0.5, 0.5, 0.5]]}}, "notes_on_the_results": {"notes": ["The relaxed crystal is itself among the listed phases, one from OQMD.", "No lower state came from starting with parallel or opposed spins."]}, "run_times": {"relaxation_and_ground_state": ["The learned potential PET-OMat, first guess at the structure, which DFT may not use (6 atoms): 9 s on 4 vCPUs (AMD EPYC).", "r²SCAN single point, 12 runs: from 7 s (6 atoms, 392 k-points, light settings) to 34 s (12 atoms, 200 k-points, spin-polarised, light settings) on 4 vCPUs (AMD EPYC), summing to 3.6 min.", "r²SCAN relaxation (6 atoms, 432 k-points, 6 steps): 17 s on 4 vCPUs (AMD EPYC).", "r²SCAN relaxation (6 atoms, 972 k-points, 6 steps): 12 s on 16 vCPUs (AMD EPYC).", "r²SCAN single point with band energies (6 atoms, 486 k-points, bands at 234 k-points): 18 s on 4 vCPUs (AMD EPYC).", "Together these used 21 vCPU-minutes."]}}